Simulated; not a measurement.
{"formula": "TlMo3Te3", "space_group": "P6_3/m", "property": "Seebeck coefficient against doping and temperature", "of": {"carriers": "holes"}, "method": {"name": "Boltzmann equation at a constant relaxation time, on r²SCAN's bands with spin–orbit coupling and without rVV10", "program": "The DFT code and BoltzTraP2 26.3.1", "known_error": "In our tests on six undoped semimetals at 300 K, it had the wrong sign in four, and missed the measured coefficients by 9 to 177 μV/K. In later tests with the DFT code on ScAs and WSi₂, whose bands overlap by over 1 eV, it had the right signs, and missed their small coefficients by up to 7 μV/K. Our only test on a doped crystal whose bands overlap by over 0.1 eV in r²SCAN was Cu₃SbSe₄, which is really a semiconductor, and there it missed measured coefficients by up to 340 μV/K."}, "notes": ["BoltzTraP2 interpolated the bands from 395 k-points that symmetry leaves distinct, and misses further points near the edges by about 9 meV.", "Each mass is that of one parabolic band with as many holes and the same conductivity or Seebeck coefficient. Those are of the holes alone, and count the undoped crystal's own among them. The Seebeck mass is null where no such band was found.", "While one sign of carrier conducts, the coefficient depends on how the relaxation time changes with energy, and not on its length. The second set of values has scattering in proportion to the density of states, which in doped crystals missed measurements by more, nearly always falling short, and sometimes had the wrong sign. Among undoped semimetals it had the measured sign in CoSi, NbP, NbAs, TaAs and ScAs, but on r²SCAN's bands not in Fe₂VAl.", "Doping only moves the Fermi level in the static crystal's bands, which is crude at 10²¹ per cm³. Phonon drag and polarons are left out, and whether the crystal can be so doped or so heated isn't calculated."], "caution": "Some of these results are doubtful; see the notes after them.", "structure": {"cell": {"a": 9.542, "c": 4.582}, "sites": [["Tl", "2c", "1/3", "2/3", 0.25], ["Mo", "6h", 0.029, 0.1719, 0.25], ["Te", "6h", 0.3686, 0.3062, 0.25]], "relaxed_in": "r²SCAN+rVV10", "starting_structure": "a measured one from the Crystallography Open Database"}, "values": {"net_doping_per_cm3": [1e+18, 1e+19, 1e+20, 1e+21], "seebeck_coefficient_microvolt_per_K": {"300 K": [27, 27, 6, -16], "600 K": [7, 7, 4, -23], "900 K": [-2, -2, -2, -24]}, "seebeck_coefficient_with_scattering_by_density_of_states_microvolt_per_K": {"300 K": [28, 30, 13, -33], "600 K": [20, 19, 9, -46], "900 K": [19, 18, 11, -48]}, "seebeck_coefficient_by_axis_microvolt_per_K": {"a": {"300 K": [-16, -16, -12, 20], "600 K": [-41, -40, -30, 38], "900 K": [-68, -67, -55, 69]}, "c": {"300 K": [27, 28, 7, -16], "600 K": [8, 8, 5, -24], "900 K": [-1, -1, -1, -26]}}, "conductivity_over_relaxation_time_1e18_per_ohm_m_s": {"300 K": [42, 43, 51, 40], "600 K": [45, 45, 47, 40], "900 K": [46, 46, 46, 40]}, "conductivity_over_relaxation_time_by_axis_1e18_per_ohm_m_s": {"a": {"300 K": [1.2, 1.2, 1.1, 1.1], "600 K": [1.3, 1.2, 1.1, 1.1], "900 K": [1.3, 1.3, 1.2, 1.2]}, "c": {"300 K": [120, 130, 150, 120], "600 K": [130, 130, 140, 120], "900 K": [140, 140, 140, 120]}}, "undoped_seebeck_coefficient_microvolt_per_K": {"300 K": 26, "600 K": 7, "900 K": -2}, "undoped_seebeck_coefficient_with_scattering_by_density_of_states_microvolt_per_K": {"300 K": 28, "600 K": 20, "900 K": 19}, "undoped_seebeck_coefficient_by_axis_microvolt_per_K": {"a": {"300 K": -16, "600 K": -41, "900 K": -68}, "c": {"300 K": 27, "600 K": 8, "900 K": -1}}, "undoped_conductivity_over_relaxation_time_1e18_per_ohm_m_s": {"300 K": 42, "600 K": 45, "900 K": 46}, "undoped_conductivity_over_relaxation_time_by_axis_1e18_per_ohm_m_s": {"a": {"300 K": 1.2, "600 K": 1.3, "900 K": 1.3}, "c": {"300 K": 120, "600 K": 130, "900 K": 140}}, "undoped_carriers_of_each_sign_per_cm3": {"300 K": 5.4e+19, "600 K": 9.1e+19, "900 K": 1.5e+20}, "fermi_level_below_the_valence_band_top_eV": {"300 K": [0.03, 0.04, 0.09, 0.58], "600 K": [0.04, 0.05, 0.09, 0.57], "900 K": [0.08, 0.08, 0.11, 0.56]}, "conductivity_mass_in_electron_masses": {"300 K": [0.065, 0.065, 0.084, 0.71], "600 K": [0.097, 0.098, 0.12, 0.7], "900 K": [0.15, 0.15, 0.17, 0.7]}, "seebeck_mass_in_electron_masses": {"300 K": [0.58, 0.56, 0.24, null], "600 K": [0.36, 0.35, 0.27, null], "900 K": [0.28, 0.28, 0.24, null]}, "highest_power_factor_over_relaxation_time_1e10_W_per_m_K2_s": {"300 K": 3.4, "600 K": 0.23}, "doping_at_that_power_factor_per_cm3": {"300 K": 2e+19, "600 K": 2e+19}, "seebeck_coefficient_at_that_power_factor_microvolt_per_K": {"300 K": 27, "600 K": 7}, "overlap_of_these_bands_eV": 0.19}, "ground_state": {"method": "r²SCAN+rVV10", "program": "dft", "energy_above_hull_meV_per_atom": 0, "magnetic_order": "none"}, "notes_on_the_results": {"notes": ["The undoped crystal's own electrons and holes change the coefficient by 10 μV/K or more up to 10²⁰ per cm³ at 300 K, up to 10²⁰ at 600 K and up to 10²⁰ at 900 K, and the second set's often at heavier doping and lower temperature too. Those values, of which some even have their sign reversed, hang on the overlap, and on giving electrons and holes the same relaxation time. r²SCAN can close a real gap. HSE06 gives these bands no gap.", "The bands have an overlap of 0.19 eV, against an overlap of 0.21 eV without spin–orbit coupling. A narrow gap or an overlap can change much with the method, and these results with it.", "Within 0.3 eV of their top, the valence bands have maxima at L (3 valleys). Valleys with a barrier of under 15 meV between them count as one.", "If the real crystal has a gap, even HSE06 may leave it too narrow or closed, since the structure was relaxed without one, which can move the bonds that set it.", "The undoped values hang on the overlap, and the coefficient above all on the assumption that electrons and holes have the same relaxation time. At 900 K the two sets disagree even in its sign, so the bands alone don't settle it.", "The values without an axis are for grains of all orientations side by side. It can conduct under 5% as well in the plane of a and b as it does at best, so the coefficient there is of little use, and a few carriers of the other sign can set it.", "The highest power factor is sought among the dopings of 10¹⁷ to 10²¹ per cm³ that give the coefficient the carriers' own sign, and leave the Fermi level within 0.5 eV of the overlap. At 900 K there is no such doping. At 300 and 600 K its coefficient is under 100 μV/K in size, so the carriers' own conduction of heat would leave a poor thermoelectric.", "The remaining notes are on the crystal's structure and ground state.", "An estimate puts this formula's other structure higher. It rests on a stored DFT result in the DFT code's r²SCAN, shifted by a fit to the scale of the DFT code's r²SCAN+rVV10. Only the shift depends on a structure that a learned potential relaxed."]}, "run_times": {"this_property": ["r²SCAN single point, 2 runs (14 atoms): 19 s (45 k-points) and 32 s (128 k-points) on 4 vCPUs (Intel Xeon).", "r²SCAN single point (14 atoms, 297 k-points): 6 s on 16 vCPUs (AMD EPYC).", "r²SCAN single point with band energies, 2 runs (14 atoms, 112 k-points): 14 s (bands at 58 k-points) and 30 s (bands at 283 k-points) on 16 vCPUs (Intel Xeon).", "r²SCAN single point with band energies (14 atoms, 112 k-points, bands at 18 k-points): 41 s on 4 vCPUs (Intel Xeon).", "r²SCAN+SOC single point with band energies, 5 runs (14 atoms, 63 k-points): from 18 s (bands at 20 k-points) to 95 s (bands at 73 k-points) on 16 vCPUs, summing to 5.7 min.", "BoltzTraP2, band interpolation and Boltzmann transport (14 atoms, 14 bands, 395 irreducible k-points): 10 s on 4 vCPUs (AMD EPYC).", "BoltzTraP2, band interpolation and search for valleys (14 atoms, 14 bands, 395 irreducible k-points): 6 s on 4 vCPUs (AMD EPYC).", "Together these used 1.9 vCPU-hours."]}}